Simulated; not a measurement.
{"formula": "Sr2ZrSnO6", "space_group": "P2_1/c", "property": "electronic permittivity and Born charges", "method": {"name": "HSE06 perturbation theory, with the ions held, on the structure from r²SCAN", "program": "dft", "known_error": "In our tests of HSE06 on 19 crystals without moments, the electronic permittivity was typically 2% from the measured one, and at worst 35% too low."}, "notes": ["The indices and the reflectance, at normal incidence, hold well below the gap and above the vibrations, and the polarisability is by Clausius and Mossotti's relation. A single permittivity is a mean over directions, and the single index and the reflectance follow from the mean electronic permittivity. The principal indices are listed lowest first, and the birefringence is their spread.", "Tensors have x along a and y in the plane of a and b, and a Born tensor is that of the atom at its site's listed position, with a row for each direction of the field. An element's sites are numbered in the structure's order.", "The structure's stability wasn't tested in HSE06.", "The values leave out spin–orbit coupling.", "The remaining notes are on the crystal's structure and ground state.", "The gap in r²SCAN is typically 20 to 30% too narrow, by our tests."], "values": {"electronic_permittivity": 3.84, "refractive_index": 1.96, "principal_refractive_indices": [1.957, 1.957, 1.965], "birefringence": 0.008, "reflectance_below_the_gap": 0.105, "electronic_polarisability_Å3_per_formula_unit": 15.8, "electronic_permittivity_tensor": [[3.86, 0, 0], [0, 3.83, 0], [0, 0, 3.83]], "born_charges_e": [{"site": "Sr", "mean": 2.5, "tensor": [[2.55, -0.1, 0.03], [-0.11, 2.48, -0.01], [-0.02, -0.03, 2.47]]}, {"site": "Zr", "mean": 5.42, "tensor": [[5.45, -0.21, 0.34], [0.13, 5.38, 0.07], [-0.23, 0.09, 5.42]]}, {"site": "Sn", "mean": 4.62, "tensor": [[4.6, -0.18, -0.31], [0.15, 4.62, -0.03], [0.24, -0.07, 4.62]]}, {"site": "O1", "mean": -2.51, "tensor": [[-1.97, -0.02, 0.12], [-0.07, -1.82, -0.03], [0.17, -0.05, -3.74]]}, {"site": "O2", "mean": -2.51, "tensor": [[-2.71, 0.93, -0.09], [0.92, -2.93, 0.15], [-0.08, 0.1, -1.88]]}, {"site": "O3", "mean": -2.5, "tensor": [[-2.9, -0.9, -0.07], [-0.95, -2.73, -0.06], [-0.07, -0.01, -1.88]]}]}, "structure": {"cell": {"a": 5.761, "b": 5.783, "c": 9.977, "beta": 125.22}, "sites": [["Sr", "4e", 0.2561, 0.026, 0.7504], ["Zr", "2a", 0, 0, 0], ["Sn", "2d", 0.5, 0, 0.5], ["O", "4e", 0.1842, 0.014, 0.2517], ["O", "4e", 0.256, 0.7172, 0.0357], ["O", "4e", 0.3188, 0.22, 0.0352]], "relaxed_in": "r²SCAN", "starting_structure": "a calculated one from the Alexandria database"}, "ground_state": {"method": "r²SCAN", "program": "dft", "energy_above_hull_meV_per_atom": 0, "magnetic_order": "none"}, "run_times": {"this_property": ["HSE06 single point (20 atoms, 8 k-points): 7 s on 16 vCPUs (AMD EPYC).", "HSE06 DFPT permittivity and Born charges with their ground state (20 atoms, 8 k-points, further k-points of its own for the field's response): 94 s on 16 vCPUs (Intel Xeon).", "Together these used 27 vCPU-minutes."]}}